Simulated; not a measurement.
{"material": "amorphous SiO₂/largely crystalline HfO₂ with an oxide layer of 75% Ge and 25% B", "family": "dipole layers between amorphous silica and largely crystalline hafnia", "design": {"dopant": "Ge", "codopant": "B", "share": 25}, "added_cations_1e14_per_cm2": {"B": 1.81, "Ge": 5.44}, "method": "Learned potentials made this structure. NEP89 quenched the two films, and PET-MAD relaxed them, and then, with every mass set to 25 u, melted the middle of the stack at 5000 K, held it at 3200 K for 4.5 ps, cooled it to 1400 K in 9 ps and then to 100 K, and relaxed it. r²SCAN at 500 eV (PAW, Γ point, dipole correction) then relaxed it for up to 12 steps, towards 0.12 eV/Å. Atoms tagged 0 stayed where the potentials put them, and those tagged 2 moved as one body. The undoped stacks' and crystalline oxides' values were calculated beforehand in the DFT code, with the same PAW files. A threshold shift is the vacuum step of a blank, which is the same stack with a layer of HfO₂, less this stack's.", "check_against_measurements": "This method missed its check: for six elements, differences between mean shifts were 0.32 V off, where 0.25 was allowed and predicting no change gives 0.44. That supports a large change's direction, and not its size. The other quantities are unchecked. No measured shift was compared for B. No measured shift was compared for Ge.", "limits": "There is no silicon channel, gate metal or fixed charge, and the layer was put at the interface by hand. The potentials have no explicit long-range electrostatics. PET-MAD's energies favour large dipoles more than r²SCAN's do, so it probably exaggerates differences between layers. The slab's free faces can set its gap. The melt's height is fixed by an assumed volume for each oxide, which the added thickness mostly repeats.", "note": "This is one small glass. Its step scatters from glass to glass by 0.6 to 1.2 V, depending on the layer, so only the mean of many is a prediction. A state's shares are as the DFT code divides it among the atoms, and another division would give other shares.", "zero_of_the_shifts": "The blank only adds HfO₂ to HfO₂, which should shift nothing, yet its vacuum step lies 0.26 ± 0.05 V from that of the stack with no layer, for an unknown cause. So the zero of these shifts is unsure by about that much, and those from the blank were mostly more negative than the measured ones. This layer's mean shift is negative from the blank and positive from the stack with no layer, so the calculation doesn't show which way it moves a threshold.", "threshold_shift_of_all_cells_V": {"mean": -0.161, "standard_error": 0.087, "cells": 124, "mean_from_the_stack_with_no_layer": 0.099}, "r2SCAN": {"vacuum_step_hafnia_less_silica_eV": -0.893, "slab_gap_eV": 3.974, "highest_filled_state_shares": {"Si": 0.0, "O": 0.95, "Hf": 0.05, "Ge": 0.0, "B": 0.0}, "lowest_empty_state_shares": {"Si": 0.02, "O": 0.57, "Hf": 0.12, "Ge": 0.28, "B": 0.01}, "threshold_shift_V": -0.651, "largest_force_left_eV_per_angstrom": 0.082, "dopants": {"B": {"effective_coordination_number": 3.0, "oxygen_bond_angstrom": 1.373, "share_of_its_oxygens_on_Si": 0.17, "share_of_its_oxygens_on_Hf": 0.83}, "Ge": {"effective_coordination_number": 4.12, "oxygen_bond_angstrom": 1.768, "share_of_its_oxygens_on_Si": 0.05, "share_of_its_oxygens_on_Hf": 0.76}}, "Si_O_Si_bridges": 46, "oxygens_on_one_Si": 4, "O_O_bonds": 0}, "structure_from_the_learned_potentials": {"cell_angstrom": [10.5, 10.5, 29.0], "elements": "Si O Si Si Si O O O O Si O O Si O O O O O Si O O Si O O Si Si O Si O Si O O O O Si O O Si O Si O O O Si Si O Si Si Si O Si O O O Si O O O O O O O O Si O O O O O Si O O Hf O Hf O O O O O O Hf O O O Hf Hf O Hf O O Hf Hf Hf O O Hf O Hf O O Hf Hf Hf O Hf O O O Hf O O Hf Hf Hf O O O O O O Hf O O Hf O O O O O O O O O O Hf O O Hf Hf O O O O O O Ge O Ge O O O O Ge O O O O O B Ge B Ge O O Ge O", "tags": "00001001110001000001110011011001110110111000011011000011100110111100100022121212221221212222211121112112212222112212212112211122222111111211111111111111111111111111111", "positions_angstrom": [[8.664, 9.329, 6.353], [10.185, 8.838, 6.292], [7.684, 6.596, 6.206], [7.259, 2.282, 8.632], [8.886, 8.489, 11.29], [2.057, 10.131, 6.274], [5.978, 1.662, 7.838], [2.556, 5.73, 11.518], [4.294, 7.641, 12.066], [2.817, 2.368, 9.214], [9.453, 3.037, 5.359], [3.985, 9.291, 7.749], [4.941, 5.082, 6.379], [10.268, 0.23, 9.604], [10.035, 4.465, 7.608], [1.264, 8.725, 8.338], [8.048, 9.364, 7.873], [1.68, 3.224, 8.405], [7.469, 8.053, 8.672], [3.686, 10.364, 12.403], [3.531, 7.361, 9.605], [2.378, 0.479, 11.643], [6.226, 5.941, 5.863], [8.746, 0.332, 5.742], [5.238, 4.416, 9.337], [3.85, 6.516, 10.967], [8.416, 2.32, 7.516], [9.131, 0.829, 10.64], [4.132, 3.25, 9.442], [5.539, 1.998, 6.292], [4.389, 0.881, 6.022], [0.184, 6.045, 12.643], [10.314, 8.258, 10.535], [7.844, 1.402, 9.855], [3.386, 0.126, 7.063], [2.509, 1.789, 10.696], [0.515, 4.984, 10.079], [2.026, 5.938, 6.226], [8.697, 10.075, 11.576], [4.764, 9.208, 11.922], [6.715, 3.707, 9.25], [6.88, 1.986, 5.37], [7.811, 8.13, 5.605], [4.512, 8.522, 9.05], [0.859, 4.606, 8.522], [9.674, 1.989, 11.638], [0.321, 2.301, 12.755], [1.22, 8.806, 6.716], [1.061, 5.125, 11.622], [5.028, 5.434, 10.596], [9.922, 4.499, 5.979], [8.8, 5.603, 5.584], [1.813, 5.718, 7.827], [5.887, 7.891, 8.532], [9.612, 6.739, 13.641], [1.082, 3.659, 12.313], [6.127, 9.32, 12.816], [4.932, 5.23, 7.983], [3.539, 5.602, 5.761], [1.918, 9.741, 10.701], [1.307, 0.989, 12.762], [0.9, 5.006, 5.463], [4.93, 9.483, 10.319], [0.692, 9.362, 9.721], [7.779, 7.996, 10.235], [8.717, 7.673, 12.66], [4.967, 3.49, 6.068], [1.839, 7.519, 5.973], [8.258, 10.19, 14.888], [8.409, 1.913, 5.945], [7.998, 6.759, 7.82], [3.024, 1.074, 8.307], [6.288, 5.173, 22.115], [7.399, 3.423, 21.825], [0.103, 0.059, 19.207], [10.121, 10.421, 21.627], [7.991, 6.766, 16.421], [7.73, 1.674, 23.639], [1.468, 9.304, 15.667], [4.921, 1.67, 23.591], [10.12, 3.416, 21.623], [3.623, 10.42, 23.214], [3.766, 0.564, 15.956], [2.151, 10.42, 21.822], [7.401, 10.425, 21.825], [8.881, 8.676, 16.31], [1.036, 1.67, 22.104], [6.17, 5.38, 20.005], [1.038, 8.67, 22.107], [2.479, 8.671, 23.636], [2.478, 1.673, 23.63], [8.876, 3.42, 23.212], [1.038, 5.169, 22.105], [9.574, 3.168, 19.271], [7.549, 3.394, 18.902], [5.465, 2.125, 17.678], [6.288, 8.674, 22.113], [5.137, 10.06, 18.036], [10.328, 6.887, 19.348], [5.73, 7.243, 17.928], [4.872, 10.423, 21.631], [4.619, 7.016, 19.636], [9.548, 1.53, 15.976], [8.875, 10.423, 23.214], [7.732, 5.172, 23.641], [1.46, 3.574, 15.738], [10.173, 1.671, 23.583], [4.922, 5.172, 23.59], [2.15, 6.92, 21.823], [6.285, 1.674, 22.114], [3.488, 7.94, 16.603], [8.652, 5.618, 14.367], [3.624, 6.92, 23.215], [3.621, 3.42, 23.214], [7.0, 0.888, 18.362], [10.118, 6.919, 21.623], [4.922, 8.67, 23.586], [1.361, 5.556, 15.522], [2.479, 5.17, 23.636], [9.298, 5.185, 18.75], [6.017, 1.444, 20.012], [8.878, 6.921, 23.215], [7.732, 8.677, 23.64], [0.675, 1.788, 19.929], [5.092, 3.331, 19.389], [1.706, 6.558, 18.242], [4.87, 6.921, 21.63], [10.174, 5.169, 23.58], [4.87, 3.421, 21.631], [2.151, 3.422, 21.818], [10.174, 8.666, 23.583], [7.759, 4.497, 16.298], [3.543, 8.603, 19.791], [0.514, 8.724, 19.975], [3.566, 2.053, 19.603], [1.499, 7.39, 16.325], [0.88, 4.977, 19.969], [7.4, 6.924, 21.83], [3.952, 0.112, 19.615], [7.342, 5.526, 18.314], [5.616, 4.544, 17.664], [10.052, 2.978, 17.265], [8.823, 1.165, 19.223], [7.662, 9.325, 18.122], [2.082, 10.474, 18.296], [10.254, 2.577, 14.279], [2.174, 4.938, 18.768], [2.283, 3.762, 17.531], [6.39, 3.284, 16.612], [5.388, 3.348, 15.203], [6.18, 8.896, 15.668], [10.298, 7.826, 17.478], [5.664, 1.046, 14.191], [2.149, 0.138, 16.513], [10.117, 7.692, 14.872], [8.232, 7.337, 19.233], [3.71, 5.119, 19.548], [1.151, 1.486, 16.072], [7.6, 1.825, 16.556], [7.375, 8.408, 19.135], [5.035, 8.595, 16.978], [8.127, 5.646, 15.626], [4.35, 1.94, 15.004], [2.917, 2.876, 14.608], [6.328, 8.564, 20.009], [6.541, 10.064, 14.357], [9.814, 10.398, 17.144]]}, "structure_after_r2SCAN": {"cell_angstrom": [10.5, 10.5, 29.0], "elements": "Si O Si Si Si O O O O Si O O Si O O O O O Si O O Si O O Si Si O Si O Si O O O O Si O O Si O Si O O O Si Si O Si Si Si O Si O O O Si O O O O O O O O Si O O O O O Si O O Hf O Hf O O O O O O Hf O O O Hf Hf O Hf O O Hf Hf Hf O O Hf O Hf O O Hf Hf Hf O Hf O O O Hf O O Hf Hf Hf O O O O O O Hf O O Hf O O O O O O O O O O Hf O O Hf Hf O O O O O O Ge O Ge O O O O Ge O O O O O B Ge B Ge O O Ge O", "tags": "00001001110001000001110011011001110110111000011011000011100110111100100022121212221221212222211121112112212222112212212112211122222111111211111111111111111111111111111", "positions_angstrom": [[8.664, 9.329, 6.353], [10.185, 8.838, 6.292], [7.684, 6.596, 6.206], [7.259, 2.282, 8.632], [8.898, 8.498, 11.263], [2.057, 10.131, 6.274], [5.978, 1.662, 7.838], [2.624, 5.652, 11.442], [4.263, 7.635, 12.049], [2.833, 2.374, 9.206], [9.453, 3.037, 5.359], [3.985, 9.291, 7.749], [4.941, 5.082, 6.379], [10.283, 0.221, 9.569], [10.035, 4.465, 7.608], [1.264, 8.725, 8.338], [8.048, 9.364, 7.873], [1.68, 3.224, 8.405], [7.469, 8.053, 8.672], [3.713, 10.351, 12.398], [3.542, 7.347, 9.587], [2.412, 0.452, 11.609], [6.226, 5.941, 5.863], [8.746, 0.332, 5.742], [5.259, 4.42, 9.332], [3.888, 6.502, 10.94], [8.416, 2.32, 7.516], [9.137, 0.821, 10.588], [4.14, 3.267, 9.436], [5.539, 1.998, 6.292], [4.389, 0.881, 6.022], [0.253, 6.05, 12.489], [10.324, 8.261, 10.516], [7.825, 1.366, 9.83], [3.386, 0.126, 7.063], [2.56, 1.774, 10.684], [0.5, 4.978, 10.051], [2.026, 5.938, 6.226], [8.726, 10.085, 11.556], [4.773, 9.187, 11.893], [6.731, 3.708, 9.243], [6.88, 1.986, 5.37], [7.811, 8.13, 5.605], [4.512, 8.522, 9.05], [0.859, 4.606, 8.522], [9.692, 2.024, 11.518], [0.352, 2.278, 12.625], [1.22, 8.806, 6.716], [1.125, 5.087, 11.549], [5.093, 5.452, 10.581], [9.922, 4.499, 5.979], [8.8, 5.603, 5.584], [1.813, 5.718, 7.827], [5.887, 7.891, 8.532], [9.666, 6.667, 13.487], [1.151, 3.625, 12.232], [6.19, 9.22, 12.68], [4.932, 5.23, 7.983], [3.539, 5.602, 5.761], [1.959, 9.721, 10.662], [1.271, 0.926, 12.663], [0.9, 5.006, 5.463], [4.91, 9.495, 10.298], [0.707, 9.36, 9.715], [7.78, 8.008, 10.226], [8.728, 7.651, 12.604], [4.967, 3.49, 6.068], [1.839, 7.519, 5.973], [8.444, 10.078, 14.661], [8.409, 1.913, 5.945], [7.998, 6.759, 7.82], [3.024, 1.074, 8.307], [6.416, 4.987, 21.82], [7.528, 3.238, 21.529], [0.252, -0.125, 18.926], [10.249, 10.235, 21.332], [8.124, 6.6, 16.209], [7.859, 1.488, 23.343], [1.627, 9.138, 15.366], [5.05, 1.485, 23.295], [10.248, 3.23, 21.328], [3.752, 10.235, 22.918], [3.911, 0.39, 15.628], [2.28, 10.234, 21.526], [7.53, 10.24, 21.53], [8.987, 8.547, 16.112], [1.164, 1.484, 21.809], [6.29, 5.2, 19.724], [1.166, 8.485, 21.811], [2.608, 8.486, 23.341], [2.607, 1.487, 23.334], [9.004, 3.235, 22.916], [1.166, 4.984, 21.81], [9.691, 2.988, 19.035], [7.654, 3.185, 18.614], [5.57, 1.964, 17.383], [6.417, 8.489, 21.818], [5.288, 9.896, 17.753], [10.458, 6.709, 19.064], [5.874, 7.077, 17.661], [5.0, 10.238, 21.335], [4.728, 6.84, 19.342], [9.689, 1.393, 15.77], [9.003, 10.237, 22.918], [7.861, 4.986, 23.346], [1.605, 3.436, 15.448], [10.302, 1.486, 23.288], [5.05, 4.986, 23.294], [2.278, 6.735, 21.528], [6.414, 1.488, 21.819], [3.656, 7.772, 16.304], [8.734, 5.494, 14.134], [3.753, 6.734, 22.92], [3.75, 3.235, 22.918], [7.135, 0.754, 18.092], [10.247, 6.734, 21.328], [5.05, 8.484, 23.291], [1.491, 5.413, 15.238], [2.607, 4.985, 23.34], [9.399, 5.0, 18.531], [6.117, 1.253, 19.718], [9.006, 6.735, 22.919], [7.86, 8.491, 23.345], [0.811, 1.601, 19.651], [5.189, 3.159, 19.096], [1.858, 6.383, 17.959], [4.999, 6.735, 21.335], [10.302, 4.983, 23.284], [4.999, 3.235, 21.336], [2.279, 3.237, 21.523], [10.302, 8.48, 23.287], [7.897, 4.33, 16.045], [3.677, 8.435, 19.5], [0.656, 8.537, 19.694], [3.676, 1.876, 19.315], [1.642, 7.244, 16.052], [1.016, 4.781, 19.67], [7.528, 6.738, 21.535], [4.102, -0.055, 19.33], [7.463, 5.356, 18.052], [5.738, 4.394, 17.389], [10.209, 2.816, 17.058], [8.963, 0.99, 18.946], [7.821, 9.18, 17.895], [2.224, 10.305, 17.99], [10.308, 2.56, 14.14], [2.305, 4.752, 18.469], [2.454, 3.593, 17.222], [6.515, 3.136, 16.346], [5.498, 3.245, 14.946], [6.414, 8.774, 15.472], [10.443, 7.675, 17.23], [5.894, 0.974, 13.991], [2.294, -0.016, 16.207], [10.222, 7.573, 14.703], [8.368, 7.174, 18.966], [3.831, 4.933, 19.267], [1.289, 1.332, 15.774], [7.725, 1.681, 16.287], [7.51, 8.24, 18.871], [5.189, 8.427, 16.711], [8.24, 5.494, 15.402], [4.5, 1.81, 14.744], [3.059, 2.724, 14.317], [6.451, 8.387, 19.727], [6.724, 9.974, 14.175], [9.976, 10.236, 16.894]]}, "run_times": ["melt and quench of 2 cells with the learned potential PET-MAD, 64 runs (167 atoms): 2,628 to 5,734 s each on 4 vCPUs (AMD EPYC, Intel Xeon).", "r²SCAN relaxation, 127 runs (167 atoms): 89 to 947 s each on 16 vCPUs (AMD EPYC, Intel Xeon).", "HSE06 single point, 4 runs (167 atoms): 550 to 1,149 s each on 16 vCPUs (AMD EPYC, Intel Xeon)."]}